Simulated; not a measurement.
{"formula": "CuSnIrS4", "space_group": "Imma", "property": "Seebeck coefficient against doping and temperature", "of": {"carriers": "electrons"}, "method": {"name": "Boltzmann equation at a constant relaxation time, on HSE06's bands with spin–orbit coupling, as our own script fitted them to its levels and r²SCAN's", "program": "The DFT code and BoltzTraP2 26.3.1", "known_error": "In our tests on 16 doped crystals with gaps under 1 eV in r²SCAN, it missed 66 measured coefficients by 20 μV/K in the median, and nine in ten by under 70."}, "notes": ["BoltzTraP2 interpolated the bands from 172 k-points that symmetry leaves distinct, and misses further points near the edges by about 3 meV.", "Each mass is that of one parabolic band with as many electrons and the same conductivity or Seebeck coefficient.", "The values without an axis are for grains of all orientations side by side.", "While one sign of carrier conducts, the coefficient depends on how the relaxation time changes with energy, and not on its length. The second set of values has scattering in proportion to the density of states, which in doped crystals missed measurements by more, nearly always falling short, and sometimes had the wrong sign.", "Doping only moves the Fermi level in the static crystal's bands, which is crude at 10²¹ per cm³. Phonon drag and polarons are left out, and whether the crystal can be so doped or so heated isn't calculated.", "The remaining notes are on the crystal's structure and ground state.", "r²SCAN puts Cu's and Ag's filled d levels too high, so such a compound's gap is typically 0.6 to 1.1 eV too narrow, and can close."], "caution": "Some of these results are doubtful; see the notes after them.", "structure": {"cell": {"a": 7.199, "b": 7.225, "c": 10.12}, "sites": [["Cu", "4e", 0, 0.25, 0.6223], ["Sn", "4c", 0.25, 0.25, 0.25], ["Ir", "4a", 0, 0, 0], ["S", "8h", 0, 0.0011, 0.7647], ["S", "8i", 0.2207, 0.25, 0.0003]], "relaxed_in": "r²SCAN", "starting_structure": "a calculated one from the Alexandria database"}, "values": {"net_doping_per_cm3": [1e+18, 1e+19, 1e+20, 1e+21], "seebeck_coefficient_microvolt_per_K": {"300 K": [-391, -202, -70, null], "600 K": [-489, -295, -127, null], "900 K": [-550, -354, -174, null]}, "seebeck_coefficient_with_scattering_by_density_of_states_microvolt_per_K": {"300 K": [-336, -154, -46, null], "600 K": [-432, -240, -85, null], "900 K": [-488, -292, -117, null]}, "seebeck_coefficient_by_axis_microvolt_per_K": {"a": {"300 K": [-389, -201, -69, null], "600 K": [-487, -293, -125, null], "900 K": [-547, -351, -171, null]}, "b": {"300 K": [-395, -207, -72, null], "600 K": [-494, -300, -130, null], "900 K": [-556, -359, -179, null]}, "c": {"300 K": [-389, -201, -69, null], "600 K": [-488, -293, -126, null], "900 K": [-549, -353, -174, null]}}, "conductivity_over_relaxation_time_1e18_per_ohm_m_s": {"300 K": [0.06, 0.59, 5.5, null], "600 K": [0.057, 0.57, 5.5, null], "900 K": [0.055, 0.55, 5.4, null]}, "conductivity_over_relaxation_time_by_axis_1e18_per_ohm_m_s": {"a": {"300 K": [0.063, 0.62, 5.6, null], "600 K": [0.059, 0.58, 5.6, null], "900 K": [0.056, 0.56, 5.4, null]}, "b": {"300 K": [0.052, 0.52, 5.1, null], "600 K": [0.051, 0.51, 5.1, null], "900 K": [0.051, 0.51, 5.1, null]}, "c": {"300 K": [0.065, 0.63, 5.8, null], "600 K": [0.06, 0.6, 5.7, null], "900 K": [0.058, 0.58, 5.6, null]}}, "undoped_seebeck_coefficient_microvolt_per_K": {"900 K": -456}, "undoped_seebeck_coefficient_with_scattering_by_density_of_states_microvolt_per_K": {"900 K": -844}, "undoped_seebeck_coefficient_by_axis_microvolt_per_K": {"a": {"900 K": -688}, "b": {"900 K": -82}, "c": {"900 K": -734}}, "undoped_conductivity_over_relaxation_time_1e18_per_ohm_m_s": {"900 K": 0.00058}, "undoped_conductivity_over_relaxation_time_by_axis_1e18_per_ohm_m_s": {"a": {"900 K": 0.00051}, "b": {"900 K": 0.0007}, "c": {"900 K": 0.00052}}, "undoped_carriers_of_each_sign_per_cm3": {"900 K": 7900000000000000.0}, "fermi_level_above_the_conduction_band_bottom_eV": {"300 K": [-0.05, 0.02, 0.16, null], "600 K": [-0.16, -0.04, 0.14, null], "900 K": [-0.29, -0.11, 0.11, null]}, "conductivity_mass_in_electron_masses": {"300 K": [0.47, 0.48, 0.51, null], "600 K": [0.49, 0.5, 0.52, null], "900 K": [0.51, 0.51, 0.52, null]}, "seebeck_mass_in_electron_masses": {"300 K": [0.45, 0.46, 0.52, null], "600 K": [0.48, 0.49, 0.52, null], "900 K": [0.52, 0.52, 0.55, null]}, "highest_power_factor_over_relaxation_time_1e10_W_per_m_K2_s": {"300 K": 2.8, "600 K": 10, "900 K": 25}, "doping_at_that_power_factor_per_cm3": {"300 K": 4e+19, "600 K": 7e+20, "900 K": 8e+20}, "seebeck_coefficient_at_that_power_factor_microvolt_per_K": {"300 K": -110, "600 K": -54, "900 K": -82}, "with_a_coefficient_of_at_least_100_microvolt_per_K": {"highest_power_factor_over_relaxation_time_1e10_W_per_m_K2_s": {"600 K": 8.9, "900 K": 20}, "doping_at_that_power_factor_per_cm3": {"600 K": 1e+20, "900 K": 4e+20}, "seebeck_coefficient_at_that_power_factor_microvolt_per_K": {"600 K": -112, "900 K": -100}}, "gap_of_these_bands_eV": 1.54}, "ground_state": {"method": "r²SCAN", "program": "dft", "energy_above_hull_meV_per_atom": 0, "magnetic_order": "none"}, "notes_on_the_results": {"notes": ["The bands are r²SCAN's, corrected by a fit to HSE06's own levels at 36 k-points. Near the edges the fit misses a point that is left out of it by about 6 meV, on average.", "The bands have a gap of 1.54 eV, against a gap of 0.94 eV in r²SCAN with spin–orbit coupling.", "Within 0.3 eV of their bottom, the conduction bands have minima at Γ (one valley).", "The undoped values hang on the gap, and the coefficient above all on the assumption that electrons and holes have the same relaxation time. At 900 K they hold only for a perfect crystal, since a real one's defects can outnumber so few carriers. At 900 K the coefficient can be tens of μV/K off, since the sums count no state over 18 kT from the Fermi level. At 300 and 600 K the gap is too wide for the sums to give them.", "A null Seebeck coefficient at one doping is where the Fermi level would lie over 0.5 eV beyond the gap, which wasn't calculated.", "The highest power factor is sought among the dopings of 10¹⁷ to 10²¹ per cm³ that give the coefficient the carriers' own sign, and leave the Fermi level within 0.5 eV of the gap. At 600 and 900 K it is still rising at one of those limits. At 600 and 900 K its coefficient is under 100 μV/K in size, so the carriers' own conduction of heat would leave a poor thermoelectric."]}, "run_times": {"this_property": ["r²SCAN+SOC single point with band energies, 6 runs (14 atoms, 4×4×4 k-mesh): from 14 s (bands at 6 k-points) to 46 s (bands at 89 k-points) on 16 vCPUs (AMD EPYC), summing to 2.6 min.", "Gaussian-process model of a hybrid's correction to the bands, 3 runs: 1 to 2 s each on 4 vCPUs (Intel Xeon), summing to 4 s.", "HSE06+SOC single point with band energies, 2 runs (14 atoms, 16 k-points, light settings): 90 s (bands at 12 k-points) and 2.4 min (bands at 18 k-points) on 16 vCPUs (AMD EPYC).", "BoltzTraP2, band interpolation and Boltzmann transport (14 atoms, 10 bands, 172 irreducible k-points): 5 s on 4 vCPUs (Intel Xeon).", "BoltzTraP2, band interpolation and search for valleys (14 atoms, 10 bands, 172 irreducible k-points): 3 s on 4 vCPUs (AMD EPYC).", "Together these used 1.8 vCPU-hours."]}}